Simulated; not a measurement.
{"formula": "CaLu2S4", "space_group": "Pnma", "property": "effective masses", "method": {"name": "r²SCAN without spin–orbit coupling or phonons, as the bare bands' conductivity masses, averaged over each edge's carriers at 300 K", "program": "The DFT code and BoltzTraP2 26.3.1", "known_error": "In our tests against HSE06 with spin–orbit coupling, r²SCAN's mean masses were 8% off for the electrons of 12 semiconductors and 13% off for the holes of nine, which were mostly too light."}, "notes": ["A carrier's mass is the harmonic mean over directions.", "The distance to the next band is the least at one k-point, among the states within 0.1 eV of the edge.", "The remaining notes are on the crystal's structure and ground state.", "The gap in r²SCAN is typically 20 to 30% too narrow, by our tests."], "caution": "The crystal's structure or ground state is in some doubt; see the notes after the results.", "values": {"electron_mass_mₑ": 0.46, "electron_masses_by_direction_mₑ": {"along b": 0.26, "along a": 0.56, "along c": 1.1}, "electron_density_of_states_mass_mₑ": 0.54, "effective_density_of_conduction_states_at_300_K_per_cm3": 9.9e+18, "conduction_bottom_at": "Γ", "distance_to_the_next_conduction_band_eV": 0.3, "hole_mass_mₑ": 0.76, "hole_masses_by_direction_mₑ": {"along c": 0.35, "along a": 1.4, "along b": 2.6}, "hole_density_of_states_mass_mₑ": 1.2, "effective_density_of_valence_states_at_300_K_per_cm3": 3.2e+19, "valence_top_at": "Γ", "distance_to_the_next_valence_band_eV": 0.13}, "structure": {"cell": {"a": 12.756, "b": 3.824, "c": 12.949}, "sites": [["Ca", "4c", 0.1309, 0.25, 0.0841], ["Lu", "4c", 0.3522, 0.25, 0.2983], ["Lu", "4c", 0.3934, 0.25, 0.9179], ["S", "4c", 0.0317, 0.25, 0.8815], ["S", "4c", 0.2414, 0.25, 0.4739], ["S", "4c", 0.2833, 0.25, 0.7393], ["S", "4c", 0.4661, 0.25, 0.1186]], "relaxed_in": "r²SCAN", "starting_structure": "a measured one from the Crystallography Open Database"}, "ground_state": {"method": "r²SCAN", "program": "dft", "energy_above_hull_meV_per_atom": 0, "magnetic_order": "none"}, "notes_on_the_results": {"notes": ["The remaining notes are on the crystal's structure and ground state.", "Learned potentials relaxed some other structures of this formula and put them higher, and DFT didn't calculate them, so one may still be lower."]}, "run_times": {"this_property": ["r²SCAN single point with band energies, 6 runs (28 atoms, 20 k-points): from 18 s (bands at 28 k-points) to 80 s (bands at 320 k-points) on 16 vCPUs (AMD EPYC), summing to 5.3 min.", "r²SCAN single point with band energies (28 atoms, 20 k-points, bands at 1 k-point): 25 s on 4 vCPUs (AMD EPYC).", "BoltzTraP2, band interpolation and Boltzmann transport (28 atoms, 7 bands, 537 irreducible k-points): 9 s on 4 vCPUs (AMD EPYC).", "Together these used 88 vCPU-minutes."]}}